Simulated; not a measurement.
{"formula": "PdIn6Ga2O8", "space_group": "Fm-3m", "property": "Seebeck coefficient against doping and temperature", "of": {"carriers": "electrons"}, "method": {"name": "Boltzmann equation at a constant relaxation time, on r²SCAN's bands with spin–orbit coupling", "program": "The DFT code and BoltzTraP2 26.3.1", "known_error": "In our only tests with gaps over 1 eV in r²SCAN, on three oxides and TiCoSb, whose gaps reach 2.2 eV, it fell short of all 14 measured coefficients, typically by a third."}, "notes": ["BoltzTraP2 interpolated the bands from 79 k-points that symmetry leaves distinct, and misses further points near the edges by about 1 meV.", "Each mass is that of one parabolic band with as many electrons and the same conductivity or Seebeck coefficient.", "While one sign of carrier conducts, the coefficient depends on how the relaxation time changes with energy, and not on its length. The second set of values has scattering in proportion to the density of states, which in doped crystals missed measurements by more, nearly always falling short, and sometimes had the wrong sign.", "Doping only moves the Fermi level in the static crystal's bands, which is crude at 10²¹ per cm³. Phonon drag and polarons are left out, and whether the crystal can be so doped or so heated isn't calculated.", "The remaining notes are on the crystal's structure and ground state.", "The gap of an oxide of Zn, Cd, In or tetravalent Sn in r²SCAN is often half the real one."], "caution": "Some of these results are doubtful; see the notes after them.", "values": {"net_doping_per_cm3": [1e+18, 1e+19, 1e+20, 1e+21], "seebeck_coefficient_microvolt_per_K": {"300 K": [-276, -109, -30, null], "600 K": [-368, -183, -61, null], "900 K": [-426, -236, -96, null]}, "seebeck_coefficient_with_scattering_by_density_of_states_microvolt_per_K": {"300 K": [-225, -71, -11, null], "600 K": [-312, -132, -23, null], "900 K": [-364, -176, -35, null]}, "conductivity_over_relaxation_time_1e18_per_ohm_m_s": {"300 K": [0.15, 1.4, 11, null], "600 K": [0.14, 1.3, 10, null], "900 K": [0.13, 1.2, 10, null]}, "undoped_seebeck_coefficient_microvolt_per_K": {"900 K": -588}, "undoped_seebeck_coefficient_with_scattering_by_density_of_states_microvolt_per_K": {"900 K": -590}, "undoped_conductivity_over_relaxation_time_1e18_per_ohm_m_s": {"900 K": 0.0094}, "undoped_carriers_of_each_sign_per_cm3": {"900 K": 7.2e+16}, "fermi_level_above_the_conduction_band_bottom_eV": {"300 K": [-0.01, 0.08, 0.35, null], "600 K": [-0.09, 0.05, 0.35, null], "900 K": [-0.19, 0.01, 0.33, null]}, "conductivity_mass_in_electron_masses": {"300 K": [0.19, 0.2, 0.27, null], "600 K": [0.21, 0.22, 0.27, null], "900 K": [0.22, 0.23, 0.28, null]}, "seebeck_mass_in_electron_masses": {"300 K": [0.18, 0.19, 0.22, null], "600 K": [0.19, 0.19, 0.22, null], "900 K": [0.2, 0.2, 0.25, null]}, "highest_power_factor_over_relaxation_time_1e10_W_per_m_K2_s": {"300 K": 1.7, "600 K": 4.6, "900 K": 12}, "doping_at_that_power_factor_per_cm3": {"300 K": 7e+18, "600 K": 2e+19, "900 K": 2e+20}, "seebeck_coefficient_at_that_power_factor_microvolt_per_K": {"300 K": -132, "600 K": -134, "900 K": -81}, "with_a_coefficient_of_at_least_100_microvolt_per_K": {"highest_power_factor_over_relaxation_time_1e10_W_per_m_K2_s": {"900 K": 9.1}, "doping_at_that_power_factor_per_cm3": {"900 K": 9e+19}, "seebeck_coefficient_at_that_power_factor_microvolt_per_K": {"900 K": -101}}, "gap_of_these_bands_eV": 1.27}, "structure": {"cell": {"a": 10.011}, "sites": [["Pd", "4a", 0, 0, 0], ["In", "24e", 0.2525, 0, 0], ["Ga", "8c", 0.25, 0.25, 0.25], ["O", "32f", 0.3587, 0.3587, 0.3587]], "relaxed_in": "r²SCAN", "starting_structure": "a guess, made by putting other elements into another crystal's structure, and relaxing or resizing it with learned potentials"}, "ground_state": {"method": "r²SCAN", "program": "dft", "energy_above_hull_meV_per_atom": 0, "magnetic_order": "none"}, "notes_on_the_results": {"notes": ["The bands have a gap of 1.27 eV, against a gap of 1.30 eV without spin–orbit coupling.", "Within 0.3 eV of their bottom, the conduction bands have minima at Γ (one valley).", "The undoped values hang on the gap, and the coefficient above all on the assumption that electrons and holes have the same relaxation time. At 900 K they hold only for a perfect crystal, since a real one's defects can outnumber so few carriers. At 900 K the coefficient can be tens of μV/K off, since the sums count no state over 18 kT from the Fermi level. At 300 and 600 K the gap is too wide for the sums to give them.", "A null Seebeck coefficient at one doping is where the Fermi level would lie over 0.5 eV beyond the gap, which wasn't calculated.", "The highest power factor is sought among the dopings of 10¹⁷ to 10²¹ per cm³ that give the coefficient the carriers' own sign, and leave the Fermi level within 0.5 eV of the gap. At 900 K it is still rising at one of those limits. At 900 K its coefficient is under 100 μV/K in size, so the carriers' own conduction of heat would leave a poor thermoelectric."]}, "run_times": {"this_property": ["r²SCAN+SOC single point with band energies, 3 runs (17 atoms, 4×4×4 k-mesh): from 7 s (bands at 16 k-points) to 32 s (bands at 79 k-points) on 16 vCPUs (AMD EPYC), summing to 51 s.", "BoltzTraP2, band interpolation and Boltzmann transport (17 atoms, 4 bands, 79 irreducible k-points): 3 s on 4 vCPUs (AMD EPYC).", "BoltzTraP2, band interpolation and search for valleys (17 atoms, 4 bands, 79 irreducible k-points): 2 s on 4 vCPUs (AMD EPYC).", "Together these used 14 vCPU-minutes."]}}